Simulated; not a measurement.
{"step": "SiH3CH3* → SiH2CH3* + H*", "covered_by": "CH3*, 14 in the cell, or 8.9 a nm²", "face": "IrSi(011)", "about": "Part of a network of reactions for the thermal atomic layer deposition of IrSi on itself. The slab was cut from the crystal at rev-vdW-DF2's lattice (a = 5.556, b = 3.295, c = 6.265 Å), and is 7.4 Å thick, with its lowest 50% of atoms held and Si outermost. In rev-vdW-DF2 it had the lowest surface energy, by only 1 to 3%, of 38 endings of 9 low-index faces that aren't polar, each in its smallest cell, at chemical potentials midway between those of the film's equilibria with its two neighbouring solids. In rev-vdW-DF2's tests of this slab with Cl, CO and an adatom, a finer k-mesh than the energies' moved an energy of adsorption by up to 0.03 eV (1.6%), and more held layers by 0.07 eV (4.1%), where the percentages are of those energies' mean size.", "method": "Plane-wave PAW DFT in our DFT code. rev-vdW-DF2 made the structures and vibrations, from starts that learned potentials proposed, and r²SCAN+rVV10, optB88-vdW and RPBE are single points on those structures. optB88-vdW is close kin to rev-vdW-DF2, so their agreement shows little. RPBE has no dispersion, so it binds large fragments too weakly, to the slab and to each other. A star marks what is adsorbed. Energies are electronic, with no zero-point energy unless they say so. PET-MAD ran with D3 dispersion. The slab is Ir48Si48, with its lowest 48 atoms held, in a cell of 1.57 nm² by 25 Å, with a dipole correction. Its k-mesh is 2×2 shifted for structures and 2×2 shifted for energies, which are extrapolated from a Gaussian smearing of 0.2 eV. Each energy had a search for lower electronic states. rev-vdW-DF2's also tested for a magnet, and the other methods have spin only where it found one. In a bond or a structure the slab's atoms are marked (s) and the layer's (l), and z is from the slab's highest atom under the layer alone. Atoms count as bonded within 1.22 times the sum of their covalent radii plus 0.1 Å, and hollows of different stacking aren't told apart. Wavenumbers are with the slab held still, so by the reduced mass the stretch of a bond to one of its atoms is too low, by up to about half where that atom is much the lighter. The layer is held still too, so the stretch of a heavy atom's bond to one of its light atoms can be several times too low. The layer's copies are spectators, and whatever the equation names is added to them. Every structure has that same count, which stay whole on the slab but are arranged anew, and its energy is taken against the layer alone, as its own search arranged it, which needn't be the lowest way. What is added can squeeze the spectators into the rest of a small cell, which can cost more than on a wide face at this coverage. Only a metal atom that is added, bare or in a complex, may bond to spectators, and not if one of its ligands is their like. Any other bond to one counts as another species, and so as another step. Whether such a layer would form, or last at a process's temperature, isn't tested here. Each reactant and product is at its lowest found, in a cell of its own with the whole layer. But SiH3CH3* was sought by landing the free molecule, so a lower form may lie behind a barrier. A path may pass through such a form, and the values still count from the given one.", "the_layer_alone_in_rev-vdW-DF2": {"copies_by_their_bonds": {"C to 1 Si": 8, "C to 1 Ir": 6}}, "search": "The learned potential PET-MAD began 18 scans and 40 guesses with the bonds half made, tried tops in 112 further arrangements of the spectators, and refined the lowest. DFT tried 2 of its lowest paths, and a lower one may exist. Moves between sites, of the spectators too, are taken to be faster than the step.", "known_errors": ["Against 15 barriers of small molecules on Ru, Rh, Ir and NiAl, derived from measurements (three are those of functionals that match molecular beams, one of them RPBE), the mean absolute error was 0.41 eV (46% of the mean size) in rev-vdW-DF2, 0.50 (55%) in r²SCAN+rVV10, 0.35 (39%) in optB88-vdW and 0.16 (18%) in RPBE. On average rev-vdW-DF2 put the 7 from the gas 0.56 eV (77%) too low, the 5 splittings on the surface 0.29 eV (31%) too low and the 3 recombinations 0.28 eV (22%) too high. In rev-vdW-DF2, 29 differences between them of over 0.2 eV (0.87 on average) were 58% off, and 86% had the right sign. So rev-vdW-DF2 missed our pass mark (0.2 eV and 25%, with differences under 50% off and 85% right in sign). RPBE met it. Trends between faces are barely tested. No measured case had a halogen, a precursor or a large ligand, or was on Mo or a silicide.", "That check is of clean faces. Among spectators only two values were checked, water's binding among O on Ru and CO's barrier to burning among O on Rh (with 0.44 of a layer, against the measured 0.5), and the mean absolute error was 0.18 eV (20% of the mean size) in rev-vdW-DF2, 0.33 (37%) in r²SCAN+rVV10, 0.18 (21%) in optB88-vdW and 0.27 (30%) in RPBE. These are too few for a pass.", "A lower arrangement may exist. A fragment that is no step's reactant has seldom had such a start.", "Of 161 random states and tops on covered faces, a search twice as long from another seed found one lower by over 0.1 eV for 29 (18%), by 1.12 eV at most, and only a higher one for 25. It found one for 1 of the 2 that had none.", "In 14 random cases with no spin in the narrower cells, VASP's r²SCAN+rVV10 gave the saddles' heights over their two ends within 0.008 eV of this program's on average (1.0% of their mean size), and 0.04 eV at worst."], "outcome": "The top is a saddle that was converged on DFT's forces, with a negative curvature along its mode. DFT relaxations from its two sides gave the structures before and after it. Those could stop at 0.05 eV/Å, so either may be a shelf and no true minimum.", "top_above_the_reactants_eV": {"covered": {"r²SCAN+rVV10": 1.99, "optB88-vdW": 2.27}, "clean": {"rev-vdW-DF2": 0.04, "r²SCAN+rVV10": 0.07, "optB88-vdW": 0.04, "RPBE": 0.1}}, "top_above_the_free_molecule_eV": {"covered": {"r²SCAN+rVV10": 1.72, "optB88-vdW": 1.92, "RPBE": 3.12, "signs": "agree"}, "clean": {"rev-vdW-DF2": -0.35, "r²SCAN+rVV10": -0.42, "optB88-vdW": -0.37, "RPBE": 0.24}}, "top_above_the_products_eV": {"covered": {"r²SCAN+rVV10": 3.29, "optB88-vdW": 2.84, "RPBE": 2.79}, "clean": {"rev-vdW-DF2": 1.6, "r²SCAN+rVV10": 1.95, "optB88-vdW": 1.35, "RPBE": 1.38}}, "reaction_energy_eV": {"covered": {"rev-vdW-DF2": -0.91, "r²SCAN+rVV10": -1.3, "optB88-vdW": -0.57, "RPBE": 0.18, "range": "1.48 eV, 200% of their mean size (0.73 eV without RPBE)", "signs": "differ, but only by RPBE's"}, "clean": {"rev-vdW-DF2": -1.56, "r²SCAN+rVV10": -1.88, "optB88-vdW": -1.32, "RPBE": -1.27}}, "rise_of_the_top_from_the_clean_face_eV": {"r²SCAN+rVV10": 2.14, "optB88-vdW": 2.29, "RPBE": 2.88, "signs": "agree"}, "rates": {"about": "By transition-state theory, at kT/h over the highest in free energy of the top and the two sides, with no tunnelling, diffusion or count of equivalent paths. Where two fragments meet, a constant is per site, and is to be multiplied by both coverages. The adsorbate's atoms vibrate harmonically on a rigid slab, with imaginary modes and those under 50 cm⁻¹ raised to that, which understates the entropy of what is loosely bound. They leave out the layer's own vibrations and the entropy of its arrangements.", "°C": [200, 300, 400], "forward": {"rev-vdW-DF2_zero_point_change_to_the_top_eV": -0.05, "rev-vdW-DF2_prefactor_over_the_top_at_300_°C_per_s": "7.7e+10", "log10_rate_constant_per_s": {"rev-vdW-DF2": [-10.6, -6.8, -4.2], "r²SCAN+rVV10": [-9.8, -6.2, -3.6], "optB88-vdW": [-12.8, -8.7, -5.8], "RPBE": [-20.3, -14.8, -11.0], "range": [10.5, 8.6, 7.4], "range_without_RPBE": [3.0, 2.5, 2.2]}}, "backward": {"rev-vdW-DF2_zero_point_change_to_the_top_eV": -0.09, "rev-vdW-DF2_prefactor_over_the_top_at_300_°C_per_s": "5.8e+13", "log10_rate_constant_per_s": {"rev-vdW-DF2": [-17.1, -11.6, -7.8], "r²SCAN+rVV10": [-20.4, -14.4, -10.1], "optB88-vdW": [-15.7, -10.5, -6.8], "RPBE": [-15.1, -10.0, -6.4], "range": [5.3, 4.4, 3.7], "range_without_RPBE": [4.7, 3.9, 3.3]}}, "from_the_gas": {"about": "Of an ideal gas that is trapped at every collision, and then either leaves or takes this step, on 15 sites a nm². It assumes a free way to where the path begins, which may be a ready hole in the layer, so the real chance may be orders of magnitude lower.", "collisions_per_site_and_s_at_10_Pa": [12000.0, 11000.0, 10000.0], "log10_chance_per_collision_if_the_way_in_is_free": {"rev-vdW-DF2": [-23.3, -19.8, -17.3], "r²SCAN+rVV10": [-22.3, -19.0, -16.7], "optB88-vdW": [-24.5, -20.8, -18.2], "RPBE": [-37.3, -31.4, -27.2], "range": [15.0, 12.4, 10.5], "range_without_RPBE": [2.2, 1.8, 1.5]}}}, "in_rev-vdW-DF2": {"apart": {"SiH3CH3*": "it lies clear of the slab", "SiH2CH3*": "Si to 2 Ir; H to 1 Ir", "H*": "H to 1 Ir"}, "along_the_path": {"before": {"eV_against_the_top_on_the_structures_mesh": -0.97, "parting_Si5–H7_Å": 1.5, "bonded": "no bond to the slab"}, "top": {"eV_against_the_top_on_the_structures_mesh": 0.0, "parting_Si5–H7_Å": 1.85, "bonded": "Si to 1 Si; H to 1 Si"}, "after": {"eV_against_the_top_on_the_structures_mesh": -0.83, "parting_Si5–H7_Å": 2.65, "bonded": "Si to 1 Si; H to 1 Ir"}}, "at_the_top": {"bonds_to_the_slab_Å": {"Si5–Si(s)": [2.76], "H7–Si(s)": [1.66]}, "own_bonds_Å": {"C1–H2": 1.1, "C1–H3": 1.09, "C1–H4": 1.1, "C1–Si5": 1.89, "Si5–H6": 1.5, "Si5–H7": 1.85, "Si5–H8": 1.49}, "bader_charge_e": -0.2, "bader_charges_e": {"C1": -0.7, "H2": 0.02, "H3": 0.03, "H4": 0.02, "Si5": 2.22, "H6": -0.64, "H7": -0.5, "H8": -0.65}, "work_function_eV": {"the_layer_alone": 4.3, "with_it": 4.09}, "wavenumbers_cm-1": "911i 92 106 160 178 207 230 444 639 659 676 796 833 861 923 1231 1397 1409 1488 2114 2151 2943 3021 3060", "to_the_nearest_spectators_Å": ["H3–H(l) 2.19", "Si5–H(l) 2.53", "Si5–H(l) 2.56"], "structure_Å": "C1 0.00 0.00 3.52; H2 0.60 0.25 4.41; H3 -0.26 0.93 3.01; H4 -0.92 -0.49 3.85; Si5 1.03 -1.18 2.47; H6 0.86 -2.54 3.08; H7 0.60 -2.05 0.89; H8 2.48 -0.85 2.52; Si(s) 0.69 -0.85 -0.25; H(l) -0.87 1.99 1.19; H(l) -1.38 -1.16 1.68; H(l) 2.04 1.12 1.98"}}, "notes": ["On the clean face, the saddle's mode hardly changes the reacting Si–H distance, so it's mainly another motion, such as a turn, a slide or an approach to the slab.", "In RPBE the reactant lies above the free molecule at this structure, so barriers and rates from that state mean little there."], "doubts": ["Some of these results are doubtful; see the notes after them."], "notes_on_the_results": {"doubts": ["On PET-MAD 8 of 40 starts of SiH3CH3* on the clean face broke up, so it may split as it lands. Its state is only the lowest that stayed whole."]}, "run_times": ["a search for a fragment's layers with the learned potential PET-MAD (176 atoms): 4,402 s on 16 vCPUs (AMD EPYC).", "anneals by molecular dynamics, and relaxations with a learned potential, and not DFT (152 atoms): 132 s on one shared H100.", "relaxations with a learned potential, and not DFT (152 atoms): 1 s on one shared H100.", "rev-vdW-DF2 relaxation of a slab in our DFT code, 5 runs (152 atoms): 154 to 373 s each on 16 vCPUs (AMD EPYC).", "rev-vdW-DF2 single point on a slab in our DFT code, with a search for lower electronic states, 3 runs (152 to 160 atoms): 36 to 605 s each on 16 vCPUs (AMD EPYC, Intel Xeon).", "a search for a fragment's poses with the learned potential PET-MAD (104 atoms): 305 s on 16 vCPUs (AMD EPYC).", "a search for a step's saddles with the learned potential PET-MAD, 2 runs (104 to 160 atoms): 1,426 to 2,285 s each on 16 vCPUs (AMD EPYC, Intel Xeon).", "a search for a fragment's poses among spectators with the learned potential PET-MAD (160 atoms): 603 s on 16 vCPUs (AMD EPYC).", "rev-vdW-DF2 search for a saddle and its ends in our DFT code, with the learned potential PET-MAD choosing the steps (160 atoms): 782 s on 16 vCPUs (AMD EPYC).", "r²SCAN+rVV10 single point on a slab in our DFT code, with a search for lower electronic states, 2 runs (152 to 160 atoms): 141 to 242 s each on 16 vCPUs (AMD EPYC).", "optB88-vdW single point on a slab in our DFT code, with a search for lower electronic states, 2 runs (152 to 160 atoms): 42 to 72 s each on 16 vCPUs (AMD EPYC).", "RPBE single point on a slab in our DFT code, with a search for lower electronic states, 2 runs (152 to 160 atoms): 37 to 51 s each on 16 vCPUs (AMD EPYC).", "rev-vdW-DF2 force constants of an adsorbate by finite differences in our DFT code, 2 runs (160 atoms): 552 to 615 s each on 16 vCPUs (AMD EPYC, Intel Xeon)."]}